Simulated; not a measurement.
{"material": "TaNi₃ on SiGe(110)", "family": "metallic compounds on silicon and germanium", "design": {"semiconductor": "SiGe", "face": "(110)", "contact": "TaNi3"}, "name": "TaNi₃ on SiGe(110)", "semiconductor": "SiGe", "semiconductor_face": "(110)", "contact": "TaNi3", "contact_structure": "relaxed from COD 1522612", "contact_space_group": "I4/mmm", "spin": "none, so any magnetic order is left out", "terminating_element": null, "segregated_element": null, "method": "Periodic cells of alternating semiconductor and contact, each with two interfaces and its own orientation of the contact, which takes the strain. The learned potential PET-MAD chose each cell's endings and arrangement. Our DFT code then relaxed all but the semiconductor's middle in r²SCAN (PAW, 480 eV). A barrier joins r²SCAN's Fermi level to the bulk's HSE06 band edges through the electrostatic potential in that middle, with spin–orbit coupling in the valence edge. It and the interface energy are means of the cell's two interfaces. The interface energy is against the bulk semiconductor and the strained contact, whose strain energy is the learned potential's, at the chemical potentials given, which are in the middle of any range that is left free, and against the pure element for any added atoms. That with no reservoir has each cell at the potentials that favour it least, of those that the two crystals allow. A relaxation has settled once its forces are under 0.12 eV/Å and the next step promises under 0.03 eV, or once they are under 0.35 eV/Å and two steps have gained under 0.03 eV.", "check_against_measurements": {"summary": "This method failed its comparison with measurements on such contacts. Against published barriers of 12 compound contacts on Si and Ge, half of them sputtered nitrides and most with one reading, it was 0.30 eV off (root mean square). The difference between two contacts was 0.36 eV off, which is worse than the 0.26 eV of predicting none, and had the right sign in only 7 of 18 pairs that differ by 0.2 eV or more. Three of the nitrides, including the worst miss, had an amorphous layer at the interface, which the calculation lacks, but it fails without them too. SiGe and interface energies are unchecked. So these values are this method's, and aren't known to be a real contact's.", "properties": {}}, "notes": ["every interface is clean and at 0 K; the search lets the outer 3 to 4 Å of each crystal mix, which for a reactive metal can take up most or all of the contact, as that may be only 11 Å thick", "the search is short and can miss the lowest arrangement, and the barriers have no image lowering or band bending", "the k-mesh is shifted to leave out the zone's centre, so states at a band's very edge aren't sampled; a negative barrier means that the Fermi level lies in the band, and its size is rough", "VASP supplied the band edges' small steps from the k-mesh to the true extrema, and the spin–orbit shift", "SiGe is an ordered crystal, which stands for the alloy with equal parts"], "caution": "Some of these results are doubtful; see the notes after them.", "electron_barrier_eV": 0.74, "hole_barrier_eV": 0.3, "hse06_band_gap_eV": 1.03, "interface_energy_J_per_m2": 0.18, "interface_energy_with_no_reservoir_J_per_m2": 0.7, "values_are": "means over the cells", "cells_without_a_result": 0, "barrier_standard_error_eV": 0.26, "barrier_standard_error_is": "from the difference between a cell's two interfaces", "chemical_potentials_against_the_elements_eV": {"Si": 0.01, "Ge": 0.01, "Ta": -0.7, "Ni": -0.22}, "cells": [{"contact_face": "(101)", "contact_strains_percent": [2.7, -4.9], "area_angstrom2": 43.5, "formula": "Ge22Ni39Si25Ta9", "electron_barrier_eV": 0.74, "hole_barrier_eV": 0.3, "interface_energy_J_per_m2": 0.18, "rough_electron_barriers_at_the_semiconductors_upper_and_lower_faces_from_the_field_in_its_middle_eV": [1.0, 0.48], "depth_of_the_deepest_atom_whose_bonding_differs_from_the_bulks_angstrom": 3.6, "k_mesh": [4, 4, 1], "largest_force_eV_per_angstrom": 0.048, "relaxation_settled": true, "thickest_mixed_layer_angstrom": 1.8, "contact_atoms": 48, "contact_atoms_over_3.6_angstrom_from_the_semiconductors": 22, "structure_from_the_learned_potential": {"lattice_angstrom": [[3.921, 5.545, 0.0], [-3.921, 5.545, 0.0], [-1.71, -0.392, 34.659]], "species": ["Ni", "Ni", "Ni", "Ta", "Ta", "Ta", "Ni", "Ni", "Ni", "Ni", "Ni", "Ni", "Ni", "Ni", "Si", "Si", "Si", "Ni", "Ge", "Ge", "Ni", "Si", "Ge", "Ge", "Si", "Si", "Si", "Ge", "Ge", "Si", "Si", "Ge", "Ge", "Si", "Si", "Ge", "Ge", "Si", "Si", "Ge", "Ge", "Si", "Si", "Ge", "Ge", "Si", "Si", "Ge", "Ge", "Si", "Si", "Ge", "Ge", "Si", "Ge", "Ge", "Si", "Ni", "Si", "Ge", "Ni", "Si", "Ge", "Si", "Si", "Ni", "Ni", "Ni", "Ni", "Ni", "Ni", "Ni", "Ni", "Ni", "Ta", "Ta", "Ta", "Ni", "Ni", "Ni", "Ni", "Ni", "Ni", "Ni", "Ni", "Ni", "Ta", "Ta", "Ta", "Ni", "Ni", "Ni", "Ni", "Ni", "Ni"], "cartesian_positions_angstrom": [[-0.039, 5.829, -14.638], [-0.03, 9.479, -14.614], [-0.06, 2.124, -14.599], [-2.442, 5.848, -13.818], [1.538, 3.949, -13.778], [1.539, 7.615, -13.71], [-0.84, 4.03, -13.169], [-0.888, 7.629, -13.023], [3.057, 5.785, -12.947], [0.753, 9.53, -12.235], [0.7, 5.721, -12.133], [0.51, 2.178, -11.898], [2.39, 3.938, -11.238], [-1.59, 5.79, -11.221], [-1.054, 3.598, -11.05], [0.053, 7.629, -10.994], [-0.004, 0.168, -10.77], [2.182, 7.128, -10.212], [-2.174, 7.608, -9.877], [0.79, 5.207, -9.835], [0.911, 9.406, -9.837], [2.086, 8.214, -8.158], [0.027, 4.144, -7.716], [0.045, 9.649, -7.758], [1.973, 2.807, -7.65], [-3.936, 5.543, -5.884], [0.027, 5.588, -5.85], [-1.968, 6.872, -5.816], [1.973, 6.995, -5.985], [-1.96, 8.317, -3.921], [-1.96, 2.772, -3.921], [0.0, 9.703, -3.921], [0.0, 4.158, -3.921], [0.0, 0.0, -1.96], [0.0, 5.545, -1.96], [-1.96, 6.931, -1.96], [1.96, 6.931, -1.96], [-1.96, 8.317, 0.0], [-1.96, 2.772, 0.0], [0.0, 9.703, 0.0], [0.0, 4.158, 0.0], [-3.921, 5.545, 1.96], [0.0, 5.545, 1.96], [-1.96, 6.931, 1.96], [1.96, 6.931, 1.96], [1.96, 2.772, 3.921], [-1.96, 2.772, 3.921], [0.0, 9.703, 3.921], [0.0, 4.158, 3.921], [-3.903, 5.602, 5.858], [-0.04, 5.496, 5.908], [-1.938, 6.994, 5.97], [1.922, 6.868, 5.811], [-2.059, 2.796, 7.655], [0.007, 3.995, 7.827], [0.017, 9.887, 7.868], [-1.837, 8.298, 8.075], [-3.105, 5.429, 9.79], [-0.827, 5.35, 9.602], [1.09, 7.234, 9.626], [-1.293, 7.447, 10.099], [2.665, 5.424, 10.466], [0.625, 1.81, 11.29], [0.605, 9.122, 11.315], [0.524, 5.344, 11.611], [-1.723, 5.341, 11.801], [2.14, 3.665, 11.828], [2.125, 7.282, 11.843], [-0.229, 7.308, 12.618], [-4.091, 5.449, 12.634], [-0.192, 3.509, 12.743], [-2.532, 3.574, 13.508], [-2.513, 7.26, 13.554], [1.437, 5.427, 13.624], [-0.965, 5.419, 14.316], [-0.958, 9.109, 14.338], [-0.962, 1.732, 14.366], [0.598, 7.269, 15.162], [-3.316, 5.418, 15.154], [0.611, 3.574, 15.195], [-1.748, 7.265, 15.974], [2.178, 5.421, 15.988], [-1.756, 3.578, 15.958], [-0.177, 1.728, 16.794], [-0.179, 5.418, 16.786], [-0.183, 9.112, 16.776], [1.379, 7.272, 17.604], [-2.539, 5.417, 17.6], [1.39, 3.571, 17.619], [2.943, 5.426, 18.422], [-0.972, 3.575, 18.433], [-0.963, 7.257, 18.459], [0.588, 1.726, 19.231], [0.61, 5.418, 19.261], [0.577, 9.118, 19.202]]}, "structure_relaxed_in_r2scan": {"lattice_angstrom": [[3.921, 5.545, 0.0], [-3.921, 5.545, 0.0], [-1.696, -0.375, 34.664]], "species": ["Ni", "Ni", "Ni", "Ta", "Ta", "Ta", "Ni", "Ni", "Ni", "Ni", "Ni", "Ni", "Ni", "Ni", "Si", "Si", "Si", "Ni", "Ge", "Ge", "Ni", "Si", "Ge", "Ge", "Si", "Si", "Si", "Ge", "Ge", "Si", "Si", "Ge", "Ge", "Si", "Si", "Ge", "Ge", "Si", "Si", "Ge", "Ge", "Si", "Si", "Ge", "Ge", "Si", "Si", "Ge", "Ge", "Si", "Si", "Ge", "Ge", "Si", "Ge", "Ge", "Si", "Ni", "Si", "Ge", "Ni", "Si", "Ge", "Si", "Si", "Ni", "Ni", "Ni", "Ni", "Ni", "Ni", "Ni", "Ni", "Ni", "Ta", "Ta", "Ta", "Ni", "Ni", "Ni", "Ni", "Ni", "Ni", "Ni", "Ni", "Ni", "Ta", "Ta", "Ta", "Ni", "Ni", "Ni", "Ni", "Ni", "Ni"], "cartesian_positions_angstrom": [[-0.014, 5.827, -14.654], [-0.005, 9.472, -14.638], [-0.035, 2.122, -14.618], [-2.414, 5.846, -13.831], [1.574, 3.943, -13.795], [1.574, 7.618, -13.723], [-0.804, 4.025, -13.178], [-0.863, 7.627, -13.041], [3.088, 5.78, -12.974], [0.764, 9.536, -12.255], [0.753, 5.717, -12.137], [0.547, 2.179, -11.869], [2.403, 3.924, -11.243], [-1.574, 5.779, -11.24], [-1.144, 3.54, -11.093], [0.081, 7.61, -11.025], [0.006, 0.16, -10.786], [2.177, 7.103, -10.163], [-2.127, 7.599, -9.872], [0.744, 5.164, -9.855], [0.872, 9.364, -9.83], [2.067, 8.195, -8.131], [-0.007, 4.14, -7.719], [0.027, 9.645, -7.733], [1.952, 2.805, -7.623], [-3.947, 5.557, -5.864], [0.014, 5.577, -5.841], [-1.975, 6.867, -5.793], [1.944, 6.991, -5.958], [-1.96, 8.317, -3.921], [-1.96, 2.772, -3.921], [0.0, 9.703, -3.921], [0.0, 4.158, -3.921], [0.0, 0.0, -1.96], [0.0, 5.545, -1.96], [-1.96, 6.931, -1.96], [1.96, 6.931, -1.96], [-1.96, 8.317, 0.0], [-1.96, 2.772, 0.0], [0.0, 9.703, 0.0], [0.0, 4.158, 0.0], [-3.921, 5.545, 1.96], [0.0, 5.545, 1.96], [-1.96, 6.931, 1.96], [1.96, 6.931, 1.96], [1.96, 2.772, 3.921], [-1.96, 2.772, 3.921], [0.0, 9.703, 3.921], [0.0, 4.158, 3.921], [-3.909, 5.587, 5.848], [-0.054, 5.494, 5.892], [-1.954, 6.988, 5.958], [1.916, 6.846, 5.798], [-2.067, 2.769, 7.632], [-0.02, 3.988, 7.811], [0.014, 9.852, 7.854], [-1.863, 8.303, 8.046], [-3.131, 5.391, 9.787], [-0.859, 5.376, 9.548], [1.037, 7.255, 9.636], [-1.336, 7.452, 10.066], [2.663, 5.449, 10.51], [0.634, 1.819, 11.296], [0.62, 9.143, 11.324], [0.532, 5.352, 11.62], [-1.701, 5.37, 11.76], [2.158, 3.668, 11.84], [2.131, 7.285, 11.826], [-0.228, 7.32, 12.585], [-4.07, 5.461, 12.619], [-0.197, 3.517, 12.719], [-2.519, 3.594, 13.503], [-2.495, 7.288, 13.551], [1.444, 5.448, 13.628], [-0.969, 5.441, 14.311], [-0.951, 9.129, 14.334], [-0.958, 1.753, 14.354], [0.602, 7.284, 15.158], [-3.314, 5.44, 15.154], [0.616, 3.59, 15.186], [-1.734, 7.281, 15.981], [2.195, 5.44, 15.996], [-1.744, 3.592, 15.963], [-0.165, 1.746, 16.789], [-0.166, 5.432, 16.78], [-0.17, 9.133, 16.768], [1.395, 7.287, 17.595], [-2.517, 5.432, 17.59], [1.408, 3.586, 17.605], [2.966, 5.441, 18.414], [-0.952, 3.59, 18.428], [-0.94, 7.278, 18.454], [0.617, 1.738, 19.212], [0.635, 5.432, 19.247], [0.604, 9.142, 19.186]]}}], "notes_on_the_results": {"notes": ["at hole barriers under 0.13 eV the Fermi level is inside r²SCAN's own valence band, whose holes may hold the barrier up", "in its cell the two crystals have mixed, so the interface isn't abrupt: the barrier there is that of the mixed layer found, and not of the contact's own crystal and face, and the interface energy includes the heat of that reaction, as far as this thin cell and short search let it go", "the search could add or remove atoms at the chemical potentials given, as if from a reservoir, and the interface energy includes what that gained; had the two crystals been their only source, with pure elements left over, the same cells would give 0.70 J/m², or less if those elements reacted in turn"]}, "run_times": ["structure search with the learned potential PET-MAD, 4 runs (95 to 226 atoms): 835 to 1,442 s each on 16 vCPUs (AMD EPYC).", "r²SCAN relaxation in our DFT code (95 atoms): 67 s on 16 vCPUs (AMD EPYC).", "r²SCAN single point in our DFT code (95 atoms): 270 s on 16 vCPUs (AMD EPYC)."]}